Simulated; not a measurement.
{"formula": "Y3O4Br", "space_group": "Cmcm", "property": "point defect", "of": {"defect": "interstitial Y"}, "method": {"name": "HSE06 supercell at one k-point, with the atoms held where r²SCAN left them after a search in PBEsol, and corrected for its size", "program": "VASP 6.6.1, with our DFT code for the band gap and the permittivities, and pydefect 0.10.1 for the correction"}, "notes": ["Charges from +3 to −1 were calculated, in a supercell of 80 atoms whose images lie 11.6 Å apart. There, at one mean-value k-point, away from Γ, VASP relaxed 17 defect structures with PBEsol, and then, with r²SCAN, the best at each charge that the defect held. A relaxation stops, often at its first step in the second functional, once it is predicted to gain under 4 meV more in the first or 8 meV in the second, and that gain is counted. One that runs out of steps may have up to 50 meV left. The size correction (after Kumagai and Oba) uses a static permittivity of 9.4 to 15.0 by axis.", "Each charge's spin was chosen at a k-point that splits degenerate levels, and in PBEsol unless another came close there, so a higher one may be the true one. Only its likeliest places were calculated, so a lower one may have been missed. Only the nearest neighbours are listed, so longer bonds may be left out.", "The remaining notes are on the crystal's structure and ground state.", "The gap in r²SCAN is typically 20 to 30% too narrow, by our tests."], "caution": "Some of these results are doubtful; see the notes after them.", "values": {"host_band_gap_eV": 5.77, "stable_charges": [3, 2, 1, 0], "transition_levels": [{"charges": "+3/+2", "above_valence_band_eV": 4.37, "below_conduction_band_eV": 1.41}, {"charges": "+2/+1", "above_valence_band_eV": 4.63, "below_conduction_band_eV": 1.15}, {"charges": "+1/0", "above_valence_band_eV": 5.57, "below_conduction_band_eV": 0.2}]}, "structure": {"cell": {"a": 4.064, "b": 11.721, "c": 11.616}, "sites": [["Y", "4c", 0, 0.3819, 0.25], ["Y", "8f", 0, 0.3141, 0.603], ["O", "4c", 0, 0.5666, 0.25], ["O", "4c", 0, 0.809, 0.25], ["O", "8f", 0, 0.27, 0.0896], ["Br", "4a", 0, 0, 0]], "relaxed_in": "r²SCAN", "starting_structure": "a calculated one from the Materials Project"}, "ground_state": {"method": "r²SCAN", "program": "our DFT code", "energy_above_hull_meV_per_atom": 0, "magnetic_order": "none"}, "notes_on_the_results": {"notes": ["VASP then ran HSE06 on five of the defect's structures and on the perfect cell, with the atoms held. Those are the states that were stable in r²SCAN or might become so, and the hybrid hasn't tested any other charge. The valence-band top is the perfect cell's highest level, moved by r²SCAN's step from its k-point to the true top, and the gap of 5.8 eV is HSE06's by our DFT code.", "As the Fermi level rises through the gap, the defect's charge goes from +3 to +2, then +1, then 0. (+3/+2) lies 4.37 eV above the valence-band top and 1.41 eV below the conduction-band bottom. (+2/+1) lies 4.63 eV above the valence-band top and 1.15 eV below the conduction-band bottom. (+1/0) lies 5.57 eV above the valence-band top and 0.20 eV below the conduction-band bottom. No negative state was found to be stable in the gap (though the crossing (0/−1) lies only 0.30 eV inside the conduction band).", "Counting from the valence-band top, the study from r²SCAN's energies, in the same gap, has (+3/+2) at 4.31 eV; (+2/+1) at 4.54 eV; (+1/0) at 5.49 eV.", "At a charge of +3, it has 4 O at 2.12 to 2.26 Å and 2 Br at 3.08 Å. At a charge of +2, with one unpaired electron and 54% of the atoms' spin on one Y, it has 6 O at 2.22 to 2.89 Å and 2 Br at 3.14 Å. At a charge of +1, with two unpaired electrons and 55% of the atoms' spin on one Y, it has 6 O at 2.29 to 2.97 Å and 2 Br at 3.12 Å. At a charge of 0, with one unpaired electron and 52% of the atoms' spin on one Y, it has 6 O at 2.35 to 2.89 Å and 2 Br at 3.15 Å.", "HSE06 often makes so wide a gap too narrow, by a few tenths of an eV or, in the widest, by over 2 eV, so levels may lie further from one edge or both than is given, and one just inside the true gap may be missed."], "on_the_method": {"known_error": "This sort of defect wasn't checked systematically, but donors' levels deeper than 0.1 eV were 0.3 eV from measured ones on average, and anion vacancies' 0.5 eV."}}, "run_times": {"this_property": ["Our DFT code, r²SCAN single point (16 atoms, 40 k-points): 7 s on 4 vCPUs (Intel Xeon 6975P-C).", "Our DFT code, HSE06 single point with band energies (16 atoms, 24 k-points, bands at 1 k-point): 62 s on 16 vCPUs (AMD EPYC).", "Our DFT code, r²SCAN single point with band energies (16 atoms, 96 k-points, bands at 4 k-points): 12 s on 4 vCPUs (AMD EPYC).", "Our DFT code, r²SCAN DFPT Γ-point phonons, permittivity and Born charges with their ground state (16 atoms, 40 k-points, further k-points of its own for the field's response): 46 s on 16 vCPUs (AMD EPYC).", "pydefect, finite-size charge corrections, 24 runs: 2 to 3 s each on 4 vCPUs (AMD EPYC), summing to 66 s.", "Its runs, timed or not, include those on the perfect crystal, and the semilocal search for the defect's structures."]}}